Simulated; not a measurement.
{"formula": "La3BO3N2", "space_group": "Pnma", "property": "Seebeck coefficient against doping and temperature", "of": {"carriers": "electrons"}, "method": {"name": "Boltzmann equation at a constant relaxation time, on r²SCAN's bands with spin–orbit coupling", "program": "The DFT code and BoltzTraP2 26.3.1", "known_error": "In our only tests with gaps over 1 eV in r²SCAN, on three oxides and TiCoSb, whose gaps reach 2.2 eV, it fell short of all 14 measured coefficients, typically by a third. Our checks add no k-points between the lines that a note describes, so a value can occasionally be off by several times what they show, above all where many bands cross near an edge, as in a supercell."}, "notes": ["Each mass is that of one parabolic band with as many electrons and the same conductivity or Seebeck coefficient.", "The values without an axis are for grains of all orientations side by side.", "While one sign of carrier conducts, the coefficient depends on how the relaxation time changes with energy, and not on its length. The second set of values has scattering in proportion to the density of states, which in doped crystals missed measurements by more, nearly always falling short, and sometimes had the wrong sign.", "The highest power factor is sought among the dopings of 10¹⁷ to 10²¹ per cm³ that give the coefficient the carriers' own sign, and leave the Fermi level within 0.5 eV of the gap.", "Doping only moves the Fermi level in the static crystal's bands, which is crude at 10²¹ per cm³. Phonon drag and polarons are left out, and whether the crystal can be so doped or so heated isn't calculated.", "The remaining notes are on the crystal's structure and ground state.", "The gap in r²SCAN is typically 20 to 30% too narrow, by our tests."], "values": {"net_doping_per_cm3": [1e+18, 1e+19, 1e+20, 1e+21], "seebeck_coefficient_microvolt_per_K": {"300 K": [-442, -248, -90, -15], "600 K": [-534, -337, -156, -32], "900 K": [-586, -388, -199, -49]}, "seebeck_coefficient_with_scattering_by_density_of_states_microvolt_per_K": {"300 K": [-396, -206, -60, -3], "600 K": [-486, -290, -116, -13], "900 K": [-537, -340, -155, -22]}, "seebeck_coefficient_by_axis_microvolt_per_K": {"a": {"300 K": [-442, -249, -90, null], "600 K": [-534, -337, -156, -18], "900 K": [-585, -387, -197, -33]}, "b": {"300 K": [-443, -249, -91, -25], "600 K": [-535, -338, -157, -47], "900 K": [-589, -392, -203, -66]}, "c": {"300 K": [-440, -246, -87, -4], "600 K": [-531, -334, -154, -13], "900 K": [-581, -384, -194, -27]}}, "conductivity_over_relaxation_time_1e18_per_ohm_m_s": {"300 K": [0.043, 0.43, 4.1, 34], "600 K": [0.042, 0.42, 4.1, 33], "900 K": [0.041, 0.41, 4.0, 32]}, "conductivity_over_relaxation_time_by_axis_1e18_per_ohm_m_s": {"a": {"300 K": [0.04, 0.4, 3.9, null], "600 K": [0.039, 0.39, 3.9, 29], "900 K": [0.038, 0.38, 3.8, 27]}, "b": {"300 K": [0.057, 0.56, 5.5, 50], "600 K": [0.056, 0.56, 5.5, 49], "900 K": [0.055, 0.55, 5.4, 49]}, "c": {"300 K": [0.031, 0.31, 2.9, 21], "600 K": [0.03, 0.3, 2.9, 20], "900 K": [0.029, 0.29, 2.8, 19]}}, "undoped_seebeck_coefficient_microvolt_per_K": {"900 K": -631}, "undoped_seebeck_coefficient_with_scattering_by_density_of_states_microvolt_per_K": {"900 K": -853}, "undoped_seebeck_coefficient_by_axis_microvolt_per_K": {"a": {"900 K": -810}, "b": {"900 K": -700}, "c": {"900 K": -344}}, "undoped_conductivity_over_relaxation_time_1e18_per_ohm_m_s": {"900 K": 0.00059}, "undoped_conductivity_over_relaxation_time_by_axis_1e18_per_ohm_m_s": {"a": {"900 K": 0.00051}, "b": {"900 K": 0.00077}, "c": {"900 K": 0.0005}}, "undoped_carriers_of_each_sign_per_cm3": {"900 K": 1.2e+16}, "fermi_level_above_the_conduction_band_bottom_eV": {"300 K": [-0.07, 0.0, 0.11, 0.49], "600 K": [-0.19, -0.07, 0.09, 0.48], "900 K": [-0.33, -0.15, 0.06, 0.47]}, "conductivity_mass_in_electron_masses": {"300 K": [0.66, 0.66, 0.68, 0.84], "600 K": [0.68, 0.68, 0.69, 0.86], "900 K": [0.69, 0.69, 0.7, 0.89]}, "seebeck_mass_in_electron_masses": {"300 K": [0.67, 0.67, 0.68, 0.51], "600 K": [0.68, 0.68, 0.69, 0.53], "900 K": [0.68, 0.68, 0.68, 0.55]}, "highest_power_factor_over_relaxation_time_1e10_W_per_m_K2_s": {"300 K": 3.5, "600 K": 10, "900 K": 17}, "doping_at_that_power_factor_per_cm3": {"300 K": 5e+19, "600 K": 1e+20, "900 K": 2e+20}, "seebeck_coefficient_at_that_power_factor_microvolt_per_K": {"300 K": -129, "600 K": -130, "900 K": -147}, "gap_of_these_bands_eV": 1.5}, "structure": {"cell": {"a": 12.721, "b": 3.706, "c": 11.029}, "sites": [["La", "4c", 0.1146, 0.25, 0.1101], ["La", "4c", 0.1275, 0.25, 0.7253], ["La", "4c", 0.3844, 0.25, 0.9172], ["B", "4c", 0.2902, 0.25, 0.4181], ["O", "4c", 0.4032, 0.25, 0.4211], ["O", "4c", 0.4464, 0.25, 0.7102], ["O", "4c", 0.4668, 0.25, 0.1102], ["N", "4c", 0.2329, 0.25, 0.5319], ["N", "4c", 0.2384, 0.25, 0.3002]], "relaxed_in": "r²SCAN", "starting_structure": "a calculated one from the Materials Project"}, "ground_state": {"method": "r²SCAN", "program": "dft", "energy_above_hull_meV_per_atom": 7, "magnetic_order": "none"}, "notes_on_the_results": {"notes": ["The bands have a gap of 1.50 eV, against a gap of 1.50 eV without spin–orbit coupling. r²SCAN puts empty f bands too low and filled ones too high, so these results would be unreliable if the narrow f bands of La lay near a band edge, which this calculation doesn't tell.", "The sums count the calculated bands' states within 1.2 eV of the band edges, with BoltzTraP2's limit on the Fermi function's argument (fd._FD_XMAX) set to 60. For the second set, our script finds the mean squared velocity at each energy in bins of 0.005 meV, on up to eight randomly shifted k-meshes.", "BoltzTraP2 interpolated the bands from 369 k-points that symmetry leaves distinct, and misses further points near the edges by about 2 meV. The crystal's lattice planes lie up to 12.7 Å apart, so each k-point near a band edge was put on a line of 16 across the zone, at right angles to those planes. As a check, the sums were repeated with lines of half as many, and with a Fourier series that is smoother from one line to the next, each time with other random shifts. That changes the given tables of Seebeck coefficients and conductivities by 5% or less, with a coefficient's size taken as at least 86 μV/K and at most 500. Any that it changes by over 5%, or doesn't give, is null, as is an axis's coefficient wherever its conductivity is. So is any mass or power factor that rests on one, or itself changes by over 10%, or whose best doping isn't settled.", "The undoped values hang on the gap, and the coefficient above all on the assumption that electrons and holes have the same relaxation time. At 900 K they hold only for a perfect crystal, since a real one's defects can outnumber so few carriers. At 300 and 600 K so few carriers cross the gap that they aren't given."]}, "run_times": {"this_property": ["r²SCAN+SOC single point with band energies, 3 runs (36 atoms, 20 k-points): from 80 s (bands at 37 k-points) to 3.6 min (bands at 50 k-points) on 16 vCPUs (Intel Xeon), summing to 7.0 min.", "r²SCAN+SOC single point with band energies, 2 runs (36 atoms, 20 k-points, bands at 142 k-points): 4.0 to 9.5 min each on 16 vCPUs (Intel Xeon).", "BoltzTraP2, band interpolation and Boltzmann transport, 3 runs (36 atoms, 17 bands): from 11 s (199 irreducible k-points) to 19 s (369 irreducible k-points) on 4 vCPUs (AMD EPYC), summing to 44 s.", "Together these used 5.5 vCPU-hours."]}}